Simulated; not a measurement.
{"formula": "YHgIn2", "space_group": "P4/mmm", "property": "orbital make-up of the electronic states", "method": {"name": "r²SCAN, with Löwdin's projections of the states", "program": "our DFT code", "known_error": "In our tests on 61 crystals, our DFT code and VASP agreed within 0.05 eV on a centre and 1 point on a share nine times in ten, but another choice of orbitals often changes a share by 10 to 60% of itself, and typically moves a centre by 0.1 eV, or by 0.3 for an early metal's d and 0.7 for a metal's p."}, "notes": ["Our DFT code projects the states on free atoms' orbitals, made orthogonal by Löwdin's method, and our own script averages over energy, so counts and shares are approximate.", "A shell's centre is the mean energy of the middle 80% of its filled states, over all its element's atoms, and its marks are the means around their 10% and 90% points. Its count includes its share of the bonds, so a formally empty shell has one too.", "Energies are from the Fermi level, and states are counted down to −17 eV. A shell may have gaps between its marks, so its centre is a mean and needn't be a level. Weight in a distant band can pull a mark far out, and the centre too.", "Densities of states are of both spins, and are converged to about 5%, except beside narrow peaks and in dips. Those at the Fermi level are averaged over about 0.1 eV, so beside a steep edge they take in its tail.", "The rest of the states lies in shells that aren't named, such as most elements' outer s, or in no orbital, as between the atoms. Most metals' empty p shells aren't projected on, so their neighbours' counts and shares take in part of that weight.", "The d shell of Y is wide enough to take in part of the neighbours' states, so its weight in the filled states and at the Fermi level can be too high.", "These states are calculated without spin–orbit coupling, which would split Hg 5d and In 5p."], "structure": {"cell": {"a": 4.589, "c": 4.556}, "sites": [["Y", "1a", 0, 0, 0], ["Hg", "1c", 0.5, 0.5, 0], ["In", "2e", 0, 0.5, 0.5]], "relaxed_in": "r²SCAN", "starting_structure": "a calculated one from the Alexandria database"}, "values": {"filled_shells": {"Y 4d": {"electrons_per_atom": 2.4, "centre_eV": -2.1, "lower_mark_eV": -6.4, "upper_mark_eV": -0.4}, "Hg 5d": {"electrons_per_atom": 9.9, "centre_eV": -7.71, "lower_mark_eV": -8.0, "upper_mark_eV": -7.3}, "In 5s": {"electrons_per_atom": 1.2, "centre_eV": -5.55, "lower_mark_eV": -8.5, "upper_mark_eV": -2.3}, "In 5p": {"electrons_per_atom": 2.2, "centre_eV": -2.94, "lower_mark_eV": -7.3, "upper_mark_eV": -0.6}}, "states_at_the_fermi_level_per_eV_per_atom": 0.32, "mean_states_per_eV_per_atom_in_ranges_from_the_fermi_level": {"−1.5 to 0 eV": 0.53, "−0.3 to 0 eV": 0.33, "0 to 0.3 eV": 0.35, "0 to 1.5 eV": 0.41}, "shares_at_the_fermi_level_percent": {"Y 4d": 46, "In 5p": 36, "In 5s": 5, "Hg 5d": 2, "the rest": 11}, "states_at_the_fermi_level_per_eV_per_atom_of_its_element": {"Y 4d": 0.6, "Hg 5d": 0.024, "In 5s": 0.031, "In 5p": 0.23}}, "ground_state": {"method": "r²SCAN", "program": "our DFT code", "energy_above_hull_meV_per_atom": 0, "magnetic_order": "none"}, "notes_on_the_results": {"notes": ["Within 1.5 eV of the Fermi level the density of states, per eV and atom and averaged over about 0.1 eV, is highest (0.68) at −1.15 eV. It stays above half of that from −2.12 to −0.23 eV, which reaches beyond those 1.5 eV. Within 1.5 eV of the Fermi level it is lowest (0.26) at +0.90 eV."]}, "run_times": {"this_property": ["Our DFT code, r²SCAN single point with density of states (4 atoms, 8×8×8 k-mesh, 2,940-point k-mesh for the density of states): 16 s on 4 vCPUs (AMD EPYC)."]}}